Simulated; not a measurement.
{"formula": "AlN", "crystal": "AlN", "space_group": "P6_3mc", "property": "how much a point defect lowers the lattice thermal conductivity", "of": {"defect": "W between the atoms", "charge": 0, "unpaired_electrons": 0, "masses_amu": {"W": 183.8}, "1e20_per_cm3_as_percent_of_the_atoms": 0.1}, "series": ["Defects between the atoms in AlN, at a charge of 0, as scatterers of heat", "W between the atoms in AlN, at each charge, as a scatterer of heat", "W between the atoms in different crystals, at a charge of 0, as a scatterer of heat"], "method": {"programs": "VASP 6.6.1 for the forces, phono3py 4.13 for three-phonon scattering and the Boltzmann equation, FourPhonon 1.3 for four-phonon scattering, and our own scripts for the sum over the three lowest branches, isotope scattering (by Tamura's formula), relaxations, force constants and T-matrix", "steps": ["The defect's spin and starting structure were taken from a separate search of ours in VASP, among several structures.", "It was relaxed in r²SCAN in supercells of 72 and 192 sites, and from r²SCAN's structure in HSE06 and in PBEsol in 72, each at that method's own lattice constants. Since one k-point can distort a defect in the small supercell, r²SCAN relaxed it there with 3 symmetric ones, and the force that one alone then leaves was taken out of the other two methods' relaxations. Its distances and stretching constants are given for the large supercell in r²SCAN, and for the small one in the other two.", "In each of those, force constants were calculated for the guest and its first neighbours, and for any far-moved or spin-bearing atoms and their neighbours, by moves of ±0.02 Å, with symmetry used for equivalent atoms. HSE06 and PBEsol take the change from the small supercell to the large one from r²SCAN. Further out, to about 9 Å, the change in the force constants comes from the defect's strain and the pure crystal's third-order constants.", "Each phonon's rate of scattering is the T-matrix's, which holds to all orders for one defect in an endless crystal (after Mingo and others, 2010). It's averaged over the defect's orientations, multiplied by the concentration, and added to the phonon's other rates. A rate that is given for a frequency is a weighted mean over the phonons within about 12% of it, each scaled to it as the fourth power (or within about 20% and as the square, for the pure crystal's). So near a sharp resonance it can be far from the rate at that very frequency. Mass and bonds interfere, so their separate parts don't add up to the whole. A resonance here is a frequency at which one scattering channel's phase shift rises through an odd multiple of π/2, where that channel scatters as strongly as it can. It may be sharp or very broad, and is counted only if the shift goes on by at least 0.1π before it falls back. The shifts are found with the crystal's spectrum smoothed over about 0.2% of its highest frequency, so a resonance that needs a sharper feature of that spectrum, such as a flat band's edge, isn't counted. In 200 tests on coarser grids of frequencies and wavevectors, 96% gave the same result within 3%. In the others the lowest resonance moved by up to 60%, or was found on only one grid.", "The pure crystal was relaxed in each method, at 0 K and with no thermal expansion. HSE06's was relaxed in r²SCAN with the hybrid's change in the forces and stress added, as found in a supercell of 72 atoms.", "Its harmonic force constants come from moving each atom by ±0.02 Å, in r²SCAN in a supercell of 192 atoms. HSE06's and PBEsol's are those, plus the method's own difference from r²SCAN in 72 atoms. Each supercell has one k-point, away from Γ, and a cutoff of 420 eV. The dipoles' long-range part has VASP's Born charges in PBEsol, and the electronic permittivity in r²SCAN from our DFT code. It's multiplied by 1.01 in HSE06 and 0.92 in PBEsol, as fitted to their distant force constants.", "Its third- and fourth-order constants were fitted to the forces in small, randomly shaken supercells, in r²SCAN and in PBEsol. HSE06 has no fit of its own. It takes r²SCAN's, with the third order multiplied by 0.99, the ratio of the two methods' cubic forces in one shaken supercell.", "The conductivity is the lattice's alone, with three-phonon, four-phonon and natural isotope scattering, and is a mean over directions unless one is named. Relaxation times were summed over a mesh of 10,625 wavevectors, except in the three lowest branches, which our own script summed over 6,000 distinct ones that crowd towards Γ. There the three- and four-phonon rates are interpolated, with the three-phonon ones near Γ calculated on meshes two and four times as fine. For longer waves than were calculated, both are taken to fall as the square of the frequency. What the full solution of the Boltzmann equation adds to the relaxation times' result was taken from a mesh of 2,025 wavevectors, and the tunnelling between branches was added."], "known_error": "This method missed our pass mark against measurements at 300 K. For 11 impurities that give few free carriers, r²SCAN's added thermal resistivity is typically off by a factor of 1.6, either way, where the mark was 1.5. The worst three are off by 2.5 to 3, and the conductivity itself typically by 22%. Of 21 pairs of their samples that differ clearly, 15 are in the right order. A twelfth impurity gave no result. No interstitial is in that check. The change in the force constants is cut off beyond the nearest atoms, in every method alike. Against r²SCAN's own forces for a frozen sound wave, on ten dopants, that put the bonds' part of the scattering off by about 10% in the middle of the acoustic band, and by a typical factor of 1.5 (2.7 at worst) at the lowest frequencies tested, either way. Against published calculations of 12 defects, r²SCAN's added resistivity is within 40% for nine. For three shallow dopants it's about two to four times smaller than theirs, which we haven't explained."}, "results": {"r²SCAN": {"mean_conductivity_at_300_K_W_per_m_K": {"pure": 339, "1e17 per cm³": 336, "1e18 per cm³": 316, "1e19 per cm³": 217, "1e20 per cm³": 77.2, "1e21 per cm³": 19.1}, "defects_per_cm3_that_lower_it_by": {"a tenth": 1.6e+18, "half": 2e+19}, "with_1e20_defects_per_cm3": {"fall_at_300_K_percent": 77, "added_thermal_resistivity_at_300_K_m_K_per_kW": 10, "conductivity_at_300_K_with_part_of_the_scattering_W_per_m_K": {"the change of the bonds alone, as if the guest had no mass": 177}, "other_conductivities_W_per_m_K": {"across c, at 300 K": {"pure": 347, "with_defects": 75.3}, "along c, at 300 K": {"pure": 324, "with_defects": 80.9}, "at 200 K": {"pure": 724, "with_defects": 94.2}, "at 400 K": {"pure": 219, "with_defects": 66.8}, "at 600 K": {"pure": 129, "with_defects": 53.2}, "with boundaries that limit free paths to 20 nm, at 300 K": {"pure": 36.8, "with_defects": 22.1}, "with boundaries that limit free paths to 100 nm, at 300 K": {"pure": 103, "with_defects": 37.1}, "with boundaries that limit free paths to 1000 nm, at 300 K": {"pure": 227, "with_defects": 51.3}}, "below_which_half_of_the_heat_is_carried_by_relaxation_times_at_300_K": {"frequency_THz": {"pure": 5.4}, "free_path_nm": {"pure": 280}}, "mean_scattering_rates_of_phonons_at_300_K_per_ns": {"2 THz": {"by_the_defects": 7.4, "by_their_bonds_alone": 0.21, "in_the_pure_crystal": 3.2}, "3 THz": {"by_the_defects": 60, "by_their_bonds_alone": 1.2, "in_the_pure_crystal": 7.0}, "4 THz": {"by_the_defects": 270, "by_their_bonds_alone": 4.5, "in_the_pure_crystal": 13}, "6 THz": {"by_the_defects": 260, "by_their_bonds_alone": 110, "in_the_pure_crystal": 32}, "8 THz": {"by_the_defects": 200, "by_their_bonds_alone": 180, "in_the_pure_crystal": 63}, "12 THz": {"by_the_defects": 260, "by_their_bonds_alone": 270, "in_the_pure_crystal": 150}}}, "lowest_resonance": {"frequency_THz": 4.5}, "the_guest's_neighbours": [{"to": "3 N", "distance_Å": 2.21, "stretching_constant_eV_per_Å2": 13.3}, {"to": "3 Al", "distance_Å": 2.3, "stretching_constant_eV_per_Å2": 15.6}, {"to": "3 N", "distance_Å": 2.32, "stretching_constant_eV_per_Å2": 5.9}, {"to": "3 Al", "distance_Å": 2.42, "stretching_constant_eV_per_Å2": 9.4}], "principal_stiffnesses_against_moving_that_atom_alone_eV_per_Å2": {"W": [31.2, 54.8, 54.8]}}, "HSE06": {"mean_conductivity_at_300_K_W_per_m_K": {"pure": 334, "1e17 per cm³": 332, "1e18 per cm³": 312, "1e19 per cm³": 215, "1e20 per cm³": 77.2, "1e21 per cm³": 19.1}, "defects_per_cm3_that_lower_it_by": {"a tenth": 1.6e+18, "half": 2.1e+19}, "with_1e20_defects_per_cm3": {"fall_at_300_K_percent": 77, "added_thermal_resistivity_at_300_K_m_K_per_kW": 10, "conductivity_at_300_K_with_part_of_the_scattering_W_per_m_K": {"the change of the bonds alone, as if the guest had no mass": 176}, "other_conductivities_W_per_m_K": {"across c, at 300 K": {"pure": 342, "with_defects": 75.2}, "along c, at 300 K": {"pure": 320, "with_defects": 81.3}, "at 200 K": {"pure": 712, "with_defects": 93.9}, "at 400 K": {"pure": 216, "with_defects": 66.8}, "at 600 K": {"pure": 127, "with_defects": 53.2}, "with boundaries that limit free paths to 20 nm, at 300 K": {"pure": 36.8, "with_defects": 22.2}, "with boundaries that limit free paths to 100 nm, at 300 K": {"pure": 102, "with_defects": 37.3}, "with boundaries that limit free paths to 1000 nm, at 300 K": {"pure": 224, "with_defects": 51.5}}, "below_which_half_of_the_heat_is_carried_by_relaxation_times_at_300_K": {"frequency_THz": {"pure": 5.3}, "free_path_nm": {"pure": 280}}, "mean_scattering_rates_of_phonons_at_300_K_per_ns": {"2 THz": {"by_the_defects": 7.5, "by_their_bonds_alone": 0.23, "in_the_pure_crystal": 3.3}, "3 THz": {"by_the_defects": 59, "by_their_bonds_alone": 1.2, "in_the_pure_crystal": 7.1}, "4 THz": {"by_the_defects": 250, "by_their_bonds_alone": 4.6, "in_the_pure_crystal": 14}, "6 THz": {"by_the_defects": 260, "by_their_bonds_alone": 100, "in_the_pure_crystal": 32}, "8 THz": {"by_the_defects": 200, "by_their_bonds_alone": 180, "in_the_pure_crystal": 65}, "12 THz": {"by_the_defects": 260, "by_their_bonds_alone": 270, "in_the_pure_crystal": 150}}}, "lowest_resonance": {"frequency_THz": 4.6}, "the_guest's_neighbours": [{"to": "3 N", "distance_Å": 2.19, "stretching_constant_eV_per_Å2": 14.5}, {"to": "3 Al", "distance_Å": 2.28, "stretching_constant_eV_per_Å2": 16.2}, {"to": "3 N", "distance_Å": 2.32, "stretching_constant_eV_per_Å2": 6.2}, {"to": "3 Al", "distance_Å": 2.42, "stretching_constant_eV_per_Å2": 8.9}], "principal_stiffnesses_against_moving_that_atom_alone_eV_per_Å2": {"W": [31.8, 54.9, 54.9]}}, "PBEsol": {"mean_conductivity_at_300_K_W_per_m_K": {"pure": 308, "1e17 per cm³": 306, "1e18 per cm³": 288, "1e19 per cm³": 200, "1e20 per cm³": 71.8, "1e21 per cm³": 17.7}, "defects_per_cm3_that_lower_it_by": {"a tenth": 1.7e+18, "half": 2.1e+19}, "with_1e20_defects_per_cm3": {"fall_at_300_K_percent": 77, "added_thermal_resistivity_at_300_K_m_K_per_kW": 11, "conductivity_at_300_K_with_part_of_the_scattering_W_per_m_K": {"the change of the bonds alone, as if the guest had no mass": 160}, "other_conductivities_W_per_m_K": {"across c, at 300 K": {"pure": 314, "with_defects": 69.6}, "along c, at 300 K": {"pure": 297, "with_defects": 76.3}, "at 200 K": {"pure": 644, "with_defects": 86.2}, "at 400 K": {"pure": 201, "with_defects": 62.4}, "at 600 K": {"pure": 118, "with_defects": 49.7}, "with boundaries that limit free paths to 20 nm, at 300 K": {"pure": 35.5, "with_defects": 21.6}, "with boundaries that limit free paths to 100 nm, at 300 K": {"pure": 97.6, "with_defects": 36.1}, "with boundaries that limit free paths to 1000 nm, at 300 K": {"pure": 211, "with_defects": 49.5}}, "below_which_half_of_the_heat_is_carried_by_relaxation_times_at_300_K": {"frequency_THz": {"pure": 5.2}, "free_path_nm": {"pure": 260}}, "mean_scattering_rates_of_phonons_at_300_K_per_ns": {"2 THz": {"by_the_defects": 8.9, "by_their_bonds_alone": 0.29, "in_the_pure_crystal": 3.7}, "3 THz": {"by_the_defects": 72, "by_their_bonds_alone": 1.6, "in_the_pure_crystal": 7.8}, "4 THz": {"by_the_defects": 270, "by_their_bonds_alone": 5.9, "in_the_pure_crystal": 15}, "6 THz": {"by_the_defects": 250, "by_their_bonds_alone": 150, "in_the_pure_crystal": 36}, "8 THz": {"by_the_defects": 210, "by_their_bonds_alone": 190, "in_the_pure_crystal": 70}, "12 THz": {"by_the_defects": 250, "by_their_bonds_alone": 280, "in_the_pure_crystal": 180}}}, "lowest_resonance": {"frequency_THz": 4.5}, "the_guest's_neighbours": [{"to": "3 N", "distance_Å": 2.18, "stretching_constant_eV_per_Å2": 13.4}, {"to": "3 Al", "distance_Å": 2.29, "stretching_constant_eV_per_Å2": 15.6}, {"to": "3 N", "distance_Å": 2.31, "stretching_constant_eV_per_Å2": 5.6}, {"to": "3 Al", "distance_Å": 2.43, "stretching_constant_eV_per_Å2": 8.8}], "principal_stiffnesses_against_moving_that_atom_alone_eV_per_Å2": {"W": [30.3, 52.1, 52.1]}}}, "agreement": "At 300 K, 1e20 of these defects per cm³ lower the mean conductivity by 77% in r²SCAN, 77% in HSE06 and 77% in PBEsol. So the methods agree closely on the added resistivity, whose largest value is 1.07 times the smallest. The lowest resonance is at 4.5 THz in r²SCAN, 4.6 THz in HSE06 and 4.5 THz in PBEsol.", "structure": {"host": {"cell_in_Å": {"r²SCAN": {"a": 3.105, "c": 4.976}, "HSE06": {"a": 3.104, "c": 4.975}, "PBEsol": {"a": 3.113, "c": 4.982}}, "sites_in_r²SCAN": [["Al", "2b", 0.3333, 0.6667, 0.0017], ["N", "2b", 0.3333, 0.6667, 0.3833]], "starting_structure": "a measured one from the Crystallography Open Database"}, "the_guest's_place_in_r²SCAN_as_fractions_of_the_cell": [0.0, 0.0, 0.181], "nearby_atoms_in_r²SCAN_in_Å_from_the_guest_with_x_along_a_and_y_in_the_plane_of_a_and_b": [["W", 0.0, 0.0, 0.0], ["N", -1.73, -1.0, 0.93], ["N", 1.73, -1.0, 0.93], ["N", 0.0, 2.0, 0.93], ["Al", -1.79, -1.03, -1.0], ["Al", 1.79, -1.04, -1.0], ["Al", 0.0, 2.07, -1.0], ["N", 0.0, -1.81, -1.46], ["N", -1.57, 0.91, -1.46], ["N", 1.57, 0.9, -1.46], ["Al", 0.0, -1.78, 1.64], ["Al", -1.54, 0.89, 1.64], ["Al", 1.54, 0.89, 1.64]]}, "notes": {"on all the methods": ["These values are for this defect alone, spread at random, with no clusters or precipitates. The higher concentrations may be far more than the crystal can dissolve.", "Spin–orbit coupling is left out.", "In r²SCAN, the added resistivity at 1e20 per cm³ changes by 2.5% without the finest mesh of wavevectors, by relaxation times.", "In the small supercell, one k-point leaves a force of up to 0.14 eV/Å in r²SCAN on the structure that was relaxed with several. So the defect feels its periodic images strongly there, and the other methods' differences from r²SCAN are less sure.", "The pure crystal's own force constants and scattering rates were calculated once beforehand, in 203 core-hours, which the runs below leave out."]}, "run_times": ["r²SCAN relaxation in VASP, 2 runs (73 to 193 atoms): 835 to 911 s each on 32 vCPUs (AMD EPYC).", "r²SCAN relaxation in VASP (73 atoms): 64 s on 16 vCPUs (AMD EPYC).", "r²SCAN force constants in VASP (73 atoms): 1,422 s on 16 vCPUs (AMD EPYC).", "the change in the force constants, and the supercell's stability, 4 runs: 1 to 2 s each on 4 vCPUs (AMD EPYC, Intel Xeon).", "r²SCAN force constants in VASP, 3 runs (193 atoms): 867 to 4,236 s each on 32 vCPUs (Intel Xeon).", "the T-matrix, and the Boltzmann equation in phono3py, 3 runs: 242 to 268 s each on 16 vCPUs (AMD EPYC).", "the scattering's phase shifts, for any resonances, 3 runs: 45 to 67 s each on 16 vCPUs (AMD EPYC, Intel Xeon).", "HSE06 relaxation in VASP (73 atoms): 454 s on 16 vCPUs (Intel Xeon).", "HSE06 force constants in VASP (73 atoms): 2,429 s on 16 vCPUs (Intel Xeon).", "PBEsol relaxation in VASP (73 atoms): 124 s on 16 vCPUs (AMD EPYC).", "PBEsol force constants in VASP (73 atoms): 526 s on 16 vCPUs (Intel Xeon)."]}